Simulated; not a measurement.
{"formula": "SrCa2Se3", "space_group": "Immm", "property": "refractive index and optical absorption", "method": {"name": "r²SCAN+rVV10 by independent particles, moved to HSE06's gap, without excitons, local fields, phonons or spin–orbit coupling", "program": "dft", "known_error": "In our tests on 54 crystals with direct gaps over 1.2 eV, it missed the refractive index measured below the gap by 3% on average, while Abbe numbers were about a quarter too high, and absorption near the edge was often only half the measured."}, "notes": ["The onsets share the error of HSE06's gap. In our tests on 150 semiconductors to which it gave 1 to 4 eV, HSE06 missed the measured gap by 0.3 eV on average, and was up to about 1 eV too narrow in ionic ones.", "Coordinates of k are in the reciprocal axes of the conventional cell.", "The remaining notes are on the crystal's structure and ground state.", "The gap in r²SCAN+rVV10 is typically 20 to 30% too narrow, by our tests."], "caution": "Some of these results are doubtful; see the notes after them.", "values": {"refractive_index_at_long_wavelengths": 2.22, "electronic_permittivity": 4.93, "refractive_index_at_589_nm": 2.33, "refractive_index_at_589_nm_by_polarisation": {"along a": 2.33, "along b": 2.32, "along c": 2.33}, "birefringence_at_long_wavelengths": 0.002, "birefringence_at_589_nm": 0.003, "abbe_number": 16, "onset_of_direct_absorption_at_1_per_μm_eV": 3.78, "onset_above_band_gap_eV": 0.79, "onset_of_direct_absorption_at_10_per_μm_eV": 3.96, "direct_absorption_at_589_nm_per_μm": 0, "efficiency_of_an_ideal_solar_cell_0.5_μm_thick_by_direct_absorption_percent": 0.3}, "structure": {"cell": {"a": 4.253, "b": 6.04, "c": 12.774}, "sites": [["Sr", "2a", 0, 0, 0], ["Ca", "4i", 0, 0, 0.3337], ["Se", "2d", 0.5, 0, 0.5], ["Se", "4j", 0.5, 0, 0.174]], "relaxed_in": "r²SCAN+rVV10", "starting_structure": "a calculated one from the Alexandria database"}, "ground_state": {"method": "r²SCAN+rVV10", "program": "dft", "energy_above_hull_meV_per_atom": 15, "magnetic_order": "none"}, "notes_on_the_results": {"notes": ["Every transition is moved up by 0.53 eV, which makes the least direct gap 3.63 eV, as in HSE06. The band gap in HSE06 is 2.99 eV, and without phonons nothing is absorbed between the two.", "The transition across r²SCAN+rVV10's least direct gap, at a point near k = (0, 0, 0.83), is forbidden or nearly so: its Kane energy 2|p|²/m is under 0.01 eV. The first transition at that point whose mean Kane energy is 1 eV or more lies 0.35 eV higher.", "The polarisations' onsets lie close together: their spread, from where one reaches 1 per μm to where all do, is 0.03 eV.", "Up to 11 eV, the mean ε₂, smoothed by 0.1 eV, has a peak of 7.8 at 6.7 eV.", "Sunlight (AM1.5G) offers 1.9 mA/cm² above the band gap of 2.99 eV, of which a film 500 nm thick on a mirror, with no reflection at its front, absorbs 0.1 by direct transitions. With only the radiative loss of a perfect absorber with that gap, a film's efficiency would be 0.3%. With so indirect a gap a real film also absorbs with a phonon's help, as silicon does, and could be far more efficient.", "Spin–orbit coupling, which is left out, narrows the least direct gap by 0.08 eV, and may move the onsets by as much.", "The remaining notes are on the crystal's structure and ground state.", "Another structure of this formula, one from OQMD in space group P-3m1, lies 5 meV per atom below the crystal."]}, "run_times": {"this_property": ["HSE06 single point with band energies (6 atoms, 72 k-points, bands at 5 k-points): 15 s on 16 vCPUs (AMD EPYC).", "r²SCAN+rVV10 single point with independent-particle optics, 2 runs (6 atoms, 120 k-points): 18 s (1 k-point for the optics, 29 empty bands) and 3.1 min (45 empty bands, k·p interpolation between the k-points) on 4 vCPUs (AMD EPYC).", "Together these used 18 vCPU-minutes."]}}